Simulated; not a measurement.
{"formula": "Mg3Cu8Zn", "space_group": "R3m", "property": "orbital make-up of the electronic states", "method": {"name": "r²SCAN, with Löwdin's projections of the states", "program": "our DFT code", "known_error": "In our tests on 61 crystals, our DFT code and VASP agreed within 0.05 eV on a centre and 1 point on a share nine times in ten, but another choice of orbitals often changes a share by 10 to 60% of itself, and typically moves a centre by 0.1 eV, or by 0.3 for an early metal's d and 0.7 for a metal's p."}, "notes": ["Our DFT code projects the states on free atoms' orbitals, made orthogonal by Löwdin's method, and our own script averages over energy, so counts and shares are approximate.", "A shell's centre is the mean energy of the middle 80% of its filled states, over all its element's atoms, and its marks are the means around their 10% and 90% points. Its count includes its share of the bonds, so a formally empty shell has one too.", "In our tests against measurement (in arXiv:1505.05245 and arXiv:2007.11150), r²SCAN put the d states of Zn and Cd 1.6 to 3.2 eV too high.", "Energies are from the Fermi level, and states are counted down to −12 eV, or −17 for Zn 3d. A shell may have gaps between its marks, so its centre is a mean and needn't be a level. Weight in a distant band can pull a mark far out, and the centre too.", "Densities of states are of both spins, and are converged to about 5%, except beside narrow peaks and in dips. Those at the Fermi level are averaged over about 0.1 eV, so beside a steep edge they take in its tail."], "caution": "Some of these results are doubtful; see the notes after them.", "structure": {"cell": {"a": 4.881, "c": 23.917}, "sites": [["Mg", "3a", 0, 0, 0], ["Mg", "3a", 0, 0, 0.1272], ["Mg", "3a", 0, 0, 0.506], ["Cu", "3a", 0, 0, 0.3149], ["Cu", "3a", 0, 0, 0.8151], ["Cu", "9b", 0.167, 0.833, 0.3977], ["Cu", "9b", 0.1667, 0.8333, 0.899], ["Zn", "3a", 0, 0, 0.6284]], "relaxed_in": "r²SCAN", "starting_structure": "a calculated one from the Alexandria database"}, "values": {"filled_shells": {"Cu 3d": {"electrons_per_atom": 9.8, "centre_eV": -3.18, "lower_mark_eV": -4.4, "upper_mark_eV": -2.1}, "Zn 3d": {"electrons_per_atom": 10.0, "centre_eV": -7.48, "lower_mark_eV": -7.6, "upper_mark_eV": -7.3}}, "states_at_the_fermi_level_per_eV_per_atom": 0.38, "mean_states_per_eV_per_atom_in_ranges_from_the_fermi_level": {"−1.5 to 0 eV": 0.35, "−0.3 to 0 eV": 0.34, "0 to 0.3 eV": 0.42, "0 to 1.5 eV": 0.28}, "shares_at_the_fermi_level_percent": {"Cu 3d": 17, "the rest": 82}, "states_at_the_fermi_level_per_eV_per_atom_of_its_element": {"Cu 3d": 0.099, "Zn 3d": 0.005}}, "ground_state": {"method": "r²SCAN", "program": "our DFT code", "energy_above_hull_meV_per_atom": 25, "magnetic_order": "none"}, "notes_on_the_results": {"notes": ["Within 1.5 eV of the Fermi level the density of states, per eV and atom and averaged over about 0.1 eV, is highest (0.48) at the lower end of that range. Within 1.5 eV of the Fermi level it is lowest (0.13) at +1.35 eV.", "The rest of the states lies in shells that aren't named, such as most elements' outer s, or in no orbital, as between the atoms. At the Fermi level it is so large that the named shells are a poor description. Most metals' empty p shells aren't projected on, so their neighbours' counts and shares take in part of that weight."]}, "run_times": {"this_property": ["Our DFT code, r²SCAN single point with density of states (12 atoms, 9×9×9 k-mesh, 16×16×16 k-mesh for the density of states): 86 s on 16 vCPUs (AMD EPYC)."]}}